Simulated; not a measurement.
{"formula": "Rb3CmO4", "space_group": "P2/c", "property": "Bader charges", "method": {"name": "r²SCAN, with Bader's analysis of the density", "program": "our DFT code", "known_error": "In our tests on over 100 crystals, our DFT code's and VASP's mean charges of an element differed by 0.01 e in the median, and by about 0.3 e at most, in perchlorates, where our DFT code's match a calculation with all the electrons."}, "notes": ["A Bader charge is not an oxidation state: in a salt it's usually smaller, and in an alloy it also counts how the atoms share the space.", "Our own script averages the atoms' charges, and gives any maximum of the density on a bond between two like atoms of a non-metal or metalloid to those atoms.", "The values leave out spin–orbit coupling.", "The remaining notes are on the crystal's structure and ground state.", "Nearly all the compounds of Cm from which the hull is built are copies of like elements' compounds, so a missing competing phase is likelier than usual.", "A partly filled 5f shell has several states in r²SCAN, and a calculation can end in one that is up to 0.1 eV per atom above the lowest, with another gap and another ranking of the magnetic orders.", "The ground state's moments on curium are the spins alone, without the orbital moments that spin–orbit coupling brings. The real moments on curium, and their order, may be quite different, or they may vanish.", "r²SCAN puts the filled 5f levels of curium too high and the empty ones too low, so the real gap may be much wider than r²SCAN's, as it was by 1.5 to 2 eV in our tests of three dioxides.", "r²SCAN can choose the wrong magnetic order, or give one to a crystal that really has none."], "caution": "The crystal's structure or ground state is in some doubt; see the notes after the results.", "structure": {"cell": {"a": 6.898, "b": 7.736, "c": 6.38, "beta": 109.58}, "sites": [["Rb", "2e", 0, 0.1154, 0.25], ["Rb", "2e", 0, 0.6405, 0.25], ["Rb", "2f", 0.5, 0.3862, 0.25], ["Cm", "2f", 0.5, 0.8929, 0.25], ["O", "4g", 0.3002, 0.2966, 0.576], ["O", "4g", 0.3239, 0.0829, 0.0238]], "relaxed_in": "r²SCAN", "starting_structure": "a guess, made by putting other elements into another crystal's structure, with its cell estimated from like compounds, by learned potentials and a fit to DFT's volumes"}, "values": {"mean_charges_e": {"Rb": 0.83, "Cm": 2.28, "O": -1.19}, "mean_basin_volumes_Å3": {"Rb": 25.9, "Cm": 15.6, "O": 16.8}}, "ground_state": {"method": "r²SCAN", "program": "our DFT code", "energy_above_hull_meV_per_atom": 0, "magnetic_order": "ferromagnetic", "kind_of_order_is_decided_in_this_method": false}, "notes_on_the_results": {"notes": ["The remaining notes are on the crystal's structure and ground state.", "The magnetic order is undecided, since the lowest states are too close to rank with confidence.", "The gap depends on the order: in r²SCAN and on the same k-points, another state, with opposed spins and no net moment, has a gap that is 0.06 eV wider."]}, "run_times": {"this_property": ["Our DFT code, r²SCAN single point with Bader charges (16 atoms, 160 k-points, spin-polarised): 70 s on 16 vCPUs (Intel Xeon)."]}}